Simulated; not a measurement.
{"formula": "Cu2ZnSiSe2S2", "space_group": "Fmm2", "property": "lattice thermal conductivity", "of": {"temperature_K": 300}, "method": {"name": "the phonons' Boltzmann equation with three-phonon, four-phonon and isotope scattering, and wave-like tunnelling between branches, on forces from r²SCAN", "program": "The DFT code, phono3py 4.13 and FourPhonon 1.3, with our own scripts for the force constants", "known_error": "In our test of r²SCAN near 300 K on 44 crystals that are bonded in three dimensions, it lay typically 13% above single crystals' measured values and 50% above polycrystals', and one in ten was off by a factor of 2."}, "notes": ["Se and S are ordered here on sites with like surroundings, over which a real sample may mix them at random. The conductivity is the ordered model's. Scattering by disorder is left out, so the disordered alloy's may be several times lower, above all where it mixes unlike masses.", "The conductivity is a mean over directions, for the perfect lattice as it is at 0 K, whether or not that survives to this temperature.", "The force constants were fitted to the forces in 178 randomly displaced supercells, with Born charges found by perturbation theory with r²SCAN.", "The strongest bonds set the cubic forces' share, which says little of a loosely held atom.", "The carriers' medians are weighted by the heat that each mode carries, and that of the free path needn't be the product of the other two. These medians follow whichever modes still carry the heat, so more scattering can raise them.", "Branches are counted from the lowest at each wavevector.", "The phonons' mesh has 1,260 wavevectors, and a listed mode's share of the heat is that of all its equivalent wavevectors together. The modes nearest Γ also stand for the longer waves that the mesh misses, so their shares, and those of the lowest frequencies, depend on the mesh.", "Tunnelling between branches is in the conductivity, and is left out of the shares of the heat and of the medians.", "The grains' walls are taken to scatter every phonon. The values by axis within one grain have the bulk crystal's tunnelling.", "Wavevectors q are in the reciprocal axes of the conventional cell.", "The remaining notes are on the crystal's structure and ground state.", "r²SCAN puts Cu's and Ag's filled d levels too high, so such a compound's gap is typically 0.6 to 1.1 eV too narrow, and can close."], "structure": {"cell": {"a": 7.535, "b": 7.652, "c": 10.792}, "sites": [["Cu", "8b", 0.25, 0.25, 0], ["Zn", "4a", 0, 0, 0.2303], ["Si", "4a", 0, 0, 0.7315], ["Se", "8c", 0, 0.2376, 0.8604], ["S", "8d", 0.232, 0, 0.6124]], "relaxed_in": "r²SCAN", "starting_structure": "a calculated one from the Open Quantum Materials Database"}, "values": {"conductivity_W_per_m_K": 6.0, "conductivity_by_axis_W_per_m_K": {"a": 5.7, "b": 6.7, "c": 5.7}, "isotopically_pure_conductivity_W_per_m_K": 6.1, "conductivity_in_100_nm_grains_W_per_m_K": 2.6, "conductivity_by_axis_within_one_100_nm_grain_W_per_m_K": {"a": 2.8, "b": 2.9, "c": 2.2}, "frequency_below_which_heat_is_carried_in_100_nm_grains_cm-1": {"50%": 50, "90%": 94}, "percent_of_heat_by_the_lowest_three_branches_in_100_nm_grains": 83, "lattice_thermal_diffusivity_mm2_per_s": 3.1, "isochoric_heat_capacity_MJ_per_m3_K": 1.93, "heat_carriers": {"median_free_path_nm": 140, "median_speed_km_per_s": 2.5, "median_lifetime_ps": 46, "percent_of_heat_capacity_that_carries_half_the_heat": 0.31}, "frequency_below_which_heat_is_carried_cm-1": {"50%": 38, "90%": 64}, "percent_of_heat_by_frequency_cm-1": {"0 to 20": 13, "20 to 30": 23, "30 to 40": 19, "40 to 50": 18, "50 to 60": 13, "60 to 70": 5, "70 to 80": 2, "80 to 90": 1, "over 90": 5}, "percent_of_heat_by_branch": {"1": 33, "2": 35, "3": 25, "4": 1, "5": 1, "6": 2, "7 to 24": 4}, "modes_that_carry_the_most_heat": [{"branch": 3, "at": "q = (0, 1/7, 1/5)", "equivalent_wavevectors": 4, "frequency_cm-1": 47, "speed_km_per_s": 5.1, "lifetime_ps": 59, "percent_of_heat": 3.6}, {"branch": 3, "at": "q = (1/9, 1/7, 0)", "equivalent_wavevectors": 4, "frequency_cm-1": 38, "speed_km_per_s": 4.7, "lifetime_ps": 70, "percent_of_heat": 3.6}, {"branch": 1, "at": "q = (1/9, 0, 0)", "equivalent_wavevectors": 2, "frequency_cm-1": 10, "speed_km_per_s": 2.1, "lifetime_ps": 750, "percent_of_heat": 3.3}, {"branch": 2, "at": "q = (0, 1/7, 1/5)", "equivalent_wavevectors": 4, "frequency_cm-1": 22, "speed_km_per_s": 2.4, "lifetime_ps": 240, "percent_of_heat": 3.2}, {"branch": 3, "at": "q = (0, 1/7, 0)", "equivalent_wavevectors": 2, "frequency_cm-1": 33, "speed_km_per_s": 5.2, "lifetime_ps": 81, "percent_of_heat": 3.2}, {"branch": 2, "at": "q = (0, 0, 1/5)", "equivalent_wavevectors": 2, "frequency_cm-1": 18, "speed_km_per_s": 2.9, "lifetime_ps": 250, "percent_of_heat": 3.0}, {"branch": 2, "at": "q = (1/9, 0, 1/5)", "equivalent_wavevectors": 4, "frequency_cm-1": 21, "speed_km_per_s": 2.6, "lifetime_ps": 190, "percent_of_heat": 2.9}, {"branch": 1, "at": "q = (1/9, 1/7, 1/5)", "equivalent_wavevectors": 8, "frequency_cm-1": 22, "speed_km_per_s": 2.3, "lifetime_ps": 130, "percent_of_heat": 2.8}], "heat_capacity_weighted_anharmonic_linewidth_percent_of_frequency": 2.3, "cubic_forces_at_classical_thermal_displacements_percent_of_harmonic": 20, "four_phonon_percent_of_heat_carrying_phonons_scattering": 13, "tunnelling_percent_of_conductivity": 2}, "ground_state": {"method": "r²SCAN", "program": "dft", "energy_above_hull_meV_per_atom": 14, "magnetic_order": "none"}, "notes_on_the_results": {"notes": ["The conductivity would be 16% higher without four-phonon scattering, and unchanged in the relaxation-time approximation.", "Our own correction for the longest sound waves, which phono3py's mesh samples poorly, gives 18% of the conductivity.", "Tunnelling isn't calculated again for the mean values without four-phonon scattering, with one isotope of each element and in grains, but is held at 0.11 W/(m K).", "By the fitted force constants, the lowest optical mode at Γ is 72 cm⁻¹, with 46% of its kinetic energy on Cu, 24% on Zn and 23% on Se; and the lowest mode of the waves that double the cell, at the zone-boundary point q = (1, 0, 0), is 51 cm⁻¹, moving the atoms mostly along a, with 57% of its kinetic energy on Cu and 42% on Se.", "A separate calculation of its harmonic spectrum, by frozen waves, found no imaginary mode at its own wavevectors."]}, "run_times": {"this_property": ["Drawing of randomly displaced supercells: 1 s on 4 vCPUs (AMD EPYC).", "r²SCAN single point, 78 runs: from 9 s (40 atoms, 9 k-points) to 37 s (32 atoms, 18 k-points) on 16 vCPUs, summing to 20 min.", "r²SCAN single point, 104 runs: from 15 s (24 atoms, 9 k-points) to 46 s (32 atoms, 12 k-points) on 4 vCPUs (AMD EPYC), summing to 56 min.", "r²SCAN DFPT permittivity and Born charges with their ground state (8 atoms, 128 k-points, 432-point k-mesh for the density and further k-points of its own for the field's response): 59 s on 16 vCPUs (AMD EPYC).", "phono3py and FourPhonon, phonon Boltzmann transport with three-phonon scattering and randomly sampled four-phonon processes, after a fit of force constants to given forces (8 atoms, 1,260 three-phonon q-points): 3.6 min on 16 vCPUs (AMD EPYC).", "Together these used 10 vCPU-hours."]}}